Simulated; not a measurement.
{"film": "amorphous In–Mg oxide (In:Mg = 5:1)", "defect": "one added H", "series": "Added H atoms in amorphous In–Mg oxide (In:Mg = 5:1), from site to site", "method": "Plane-wave PAW DFT in our DFT code, at the one k-point (¼, ¼, ¼) and at the film's own fixed lattice. r²SCAN found the structures, with the middle of a smooth cutoff at 330 eV in the searches and then at 540 eV. HSE06, DD-PBE0 and HISS are single points at those structures, at 510 eV. DD-PBE0 has 1/ε∞ = 0.254 of exact exchange, by the film's calculated ε∞, and HISS is a double range-separated hybrid. An even number of electrons was relaxed without spin, and then tested for a lower magnetic state in r²SCAN, but in the hybrids only at saddles with a narrow gap. \"HSE06, relaxed\" is no single point, but has each structure converged again in HSE06. At each charge DFT relaxed starting structures about the site, and for a full shell that stayed there a learned potential proposed more. The lowest form at the site was taken, which needn't be the lowest in the cell. Where hops were searched, it then settled, step by step, into any lower minimum that it reaches with its electrons kept, either over less than 0.2 eV or, if that minimum is no hop away, by a way no higher than its lowest hop. Values are for the settled form unless they say otherwise. H was searched throughout one sphere, of radius 3.5 Å about an O, so its forms lie at different places. At +1 it's a hydroxyl. At −1 it was searched as H⁻ on metal, and separately as a hydroxyl beside two electrons that metals trap within 4.2 Å of the H, and a level takes the lower of those in each method unless it says otherwise. That second search mostly began by drawing two metals together as the O between them made way, or by making room for a lone pair on any Sn, Sb or Ge. It had no learned potential, hops or settling, so how fast its form arises is unknown, and charge 0 wasn't started from it. A hop moves an O or H by over 1.5 Å to another site, or changes what an H is bonded to. It keeps any trapped electrons at every minimum and saddle on its way, and in r²SCAN has a barrier back of at least 0.15 eV. Its barrier is r²SCAN's highest saddle over the start, with no zero-point energy or correction for images. Where it has several, those within 0.1 eV of that one were tested too, and some lower ones, as where its prefactor is large. Its rate adds the waiting time over any of them that lengthens the wait by a quarter or more in some method. An untested one may still be the slowest. A rate is along that one way, and counts no time in any minimum but the start. A hop's end may fall further. A single hop may be undone, so these aren't the activation energies of diffusion. Climbing-image nudged elastic bands (NEBs) ran towards the likeliest neighbouring minima. A saddle was sought at each hump, and any that converged was relaxed down both sides, until saddles, or NEBs with no hump, joined the two ends, or a few rounds had run. The lowest hops found are given, with each sort of end in turn. Rates are from harmonic transition-state theory with quantum modes and no thermal expansion, times Skodje and Truhlar's tunnelling factor for a parabolic barrier. A prefactor is one saddle's rate divided by exp(−barrier/kT), so it includes the zero-point energy, which the barrier leaves out. Every method's rate has r²SCAN's prefactor, in which any other mode within 15 cm⁻¹ of zero counts as 15. The modes are the whole cell's, at the lower cutoff. Structures and charges are r²SCAN's. A metal counts as bonded to O and to H within 2.65 and 2.45 Å for In and 2.65 and 2.45 Å for Mg. A bond to O is broken or made if it passes that by 0.15 Å on both sides. Coordinates are in Å from the O, the vacant site, the H or the middle of two H.", "film's_making": "The film is modelled by 6 cubic and periodic cells of 145 atoms, with no surface and no hydrogen of their own. They're fully oxidised (In at +3, Mg at +2), so no cation dopes them, and they have no carriers. A learned potential cooled each from a melt, at 30 K/ps from 1,900 to 700 K, at no pressure. Its cations began mixed at random, and cells so small can't show whether they would separate. 2 more of this film's cells were dropped for beginning to crystallise. r²SCAN relaxed the cells to zero pressure, though a cube keeps a shear stress, mostly of 1 to 2 GPa, and aged them: it put a vacancy (neutral, and +2) or a proton at each O, or a hydride beside each metal atom, relaxed, undid that and relaxed again, and kept forms that were over 0.04 eV lower with no O–O or metal–metal bond. A wider search can still find lower ones. A sputtered or ALD film isn't made so, and its structure may differ.", "known_errors": "A random sample of defects was repeated, across some tens of amorphous oxides of In or Sn with various other cations. At the same structures, 55 r²SCAN barriers differed in VASP by 0.04 eV (root mean square; 5% of their mean). Against the RPA at the same structures, 227 barriers differed by 14% of their mean in r²SCAN, 8% in HSE06, 7% in DD-PBE0 and 18% in HISS (root mean squares). On average r²SCAN's were 7% lower, and HISS's 7% higher. The following tests are of the same methods in amorphous In–Ga–Zn oxides, and not in this film. At 34 sites r²SCAN's search was repeated with twice the effort and another seed. Of their 50 lowest barriers, 37 stayed within 0.05 eV. The rest moved by a median of 24%, and three several-fold, mostly as the defect began in another form. At the full cutoff and with opposite finite differences, 12 hops' r²SCAN prefactors moved by 0.08 of a decade (root mean square; 20%), but the harmonic approximation itself wasn't tested. Converged again in cells eight times as large, in r²SCAN at the lower cutoff, 61 barriers moved by 0.10 eV (root mean square; 12% of their mean), and most where the defect rearranges the film widely. Nine more had saddles whose filled level lay over r²SCAN's conduction edge or within 0.3 eV of it, and at least four of those ionised. Even with their electrons kept at the defect, the nine fell by 25% on average (17% in HSE06 at those structures), and two by over 75%. ", "lab_check": "Nothing that this method gives for defects in this film has been checked against measurements. Against six measured amorphous oxides with Sn or Mg, HSE06's gaps were on average 31% too narrow, and HISS's and DD-PBE0's 12 and 15% off (root mean squares). What follows is of the same method in oxides of In, Ga and Zn alone. We found no measurement of single hops in a film, or of H⁻'s, so only H⁺'s long-range diffusion was tested. For H⁺ in crystalline In₂O₃, HSE06's diffusivity at 450 °C was 6 times the measured one, within our bar of 30 times, but its activation energy was 44% (0.21 eV) too high, which misses our bar of 25%. In amorphous InGaZnO₄, HSE06's diffusivity (a geometric mean of eight cells) was off from four measured ones by a factor of 12 (from the logarithms' root mean square), within the bar of 30, being about 12 times too low at 100 °C and 19 times too high at 400. Its activation energy was 54% (0.44 eV) over the slope through those four, which misses the bar of 25%, and the other methods' were 46 to 68% over. The search was widened after the first comparison, in which HSE06 had a factor of 14 and 61%. The four are from one study, by way of a later paper's figure, of films rich in H whose ratio we took to be 1:1:1, and don't lie on one line: deuterium's slope up to 200 °C is 0.89 eV, and H's from 300 °C is 1.29. In crystalline ZnO, where we set no bar as measured slopes disagree, HSE06's diffusivity at 300 °C was about 85 times two measured ones, which traps may lower. Models of films' anneals and transistors' drift that were built on like calculations have missed their tests against measurements.", "cell": {"atoms": "In50 Mg10 O85", "side_Å": 12.37, "film's_density_g/cm³": 6.47}, "site": "cell 2, site 90, an O that was chosen at random, apart from its cell's others", "charges": [{"charge": "+1", "start": {"hydrogen_is": "a hydroxyl", "hydrogen": [{"nearest_O_Å": 1.0, "next_O_Å": 1.63, "between_those_O_Å": 2.61, "nearest_O's_metals": "In at 2.14 Å (6 O), In at 2.20 Å (6 O)", "Bader_charge_e": 0.61}]}, "search": "18 relaxations at neighbouring places, 47 NEBs and 58 saddles", "hops": [{"hop": "the proton moves to another O", "saddles_on_the_way": 3, "H_moves_Å": [2.69], "film's_change": {"furthest_move": "In by 0.87 Å", "move_over_0.5_Å": "1 In, 1 Mg and 1 O", "bonds_broken": "1 In–O and 1 Mg–O", "bonds_made": "1 In–O"}, "saddle": {"its_unstable_mode_moves_most": "H", "hydrogen": [{"nearest_O_Å": 1.215, "next_O_Å": 1.23, "between_those_O_Å": 2.37, "nearest_O's_metals": "In at 2.16 Å (6 O), In at 2.18 Å (6 O), In at 2.45 Å (6 O)", "Bader_charge_e": 0.6}], "atoms_within_3.5_Å_of_the_moving_H_xyz": "H 0.00 0.00 0.00; O 0.38 -0.92 0.69; O 0.21 1.05 -0.61; In 2.01 0.89 0.47; In 1.43 -2.07 -0.83; O -0.77 1.06 2.67; In -1.08 2.06 -1.88; O -2.42 0.28 -1.74; O -0.44 -2.41 -1.84; O -2.27 -2.01 0.88; O 1.70 -0.82 -2.55; O 3.02 -1.00 0.09; In -0.41 -2.59 1.82; In -2.31 -1.89 -1.24; In -2.42 -0.18 2.17", "imaginary_wavenumber_cm⁻¹": 1050}, "end": {"hydrogen_is": "a hydroxyl", "hydrogen": [{"nearest_O_Å": 0.966, "next_O_Å": 2.35, "between_those_O_Å": 2.82, "nearest_O's_metals": "In at 2.24 Å (6 O), In at 2.30 Å (6 O), In at 2.39 Å (6 O)", "Bader_charge_e": 0.56}]}, "end_over_the_start_eV": {"r²SCAN": -0.1, "HSE06": -0.08, "DD-PBE0": -0.09, "HISS": -0.1, "HSE06, relaxed": -0.08}, "barrier_eV": {"r²SCAN": 0.54, "HSE06": 0.51, "DD-PBE0": 0.52, "HISS": 0.53, "HSE06, relaxed": 0.51}, "barrier's_range_across_methods": {"eV": 0.03, "percent_of_their_mean": 6}, "zero-point_change_eV": -0.11, "other_saddles_that_slow_it": [{"over_r²SCAN's_highest_eV": {"r²SCAN": -0.2, "HSE06": -0.18, "DD-PBE0": -0.19, "HISS": -0.21}, "imaginary_wavenumber_cm⁻¹": 50, "zero-point_change_eV": 0.0, "prefactor_THz": {"100 °C": 2.4, "250 °C": 2.7, "400 °C": 3.0}}, {"over_r²SCAN's_highest_eV": {"r²SCAN": -0.2, "HSE06": -0.16, "DD-PBE0": -0.17, "HISS": -0.17}, "imaginary_wavenumber_cm⁻¹": 233, "zero-point_change_eV": -0.02, "prefactor_THz": {"100 °C": 11.0, "250 °C": 12.0, "400 °C": 13.0}}], "rates": {"100 °C": {"prefactor_THz": 480.0, "log10_of_the_rate_per_second": {"r²SCAN": 7.2, "HSE06": 7.4, "DD-PBE0": 7.4, "HISS": 7.3, "HSE06, relaxed": 7.5}, "range_in_decades": 0.3, "H's_rate_over_D's": 3.5}, "250 °C": {"prefactor_THz": 150.0, "log10_of_the_rate_per_second": {"r²SCAN": 8.7, "HSE06": 8.9, "DD-PBE0": 8.8, "HISS": 8.8, "HSE06, relaxed": 8.9}, "range_in_decades": 0.2, "H's_rate_over_D's": 2.0}, "400 °C": {"prefactor_THz": 83.0, "log10_of_the_rate_per_second": {"r²SCAN": 9.5, "HSE06": 9.7, "DD-PBE0": 9.6, "HISS": 9.6, "HSE06, relaxed": 9.7}, "range_in_decades": 0.1, "H's_rate_over_D's": 1.6}}, "notes": ["Its rates, and H's over D's (in r²SCAN), count the other saddles given too, while the barrier and the prefactor beside them are those of r²SCAN's highest alone. A height over it is from single points at both saddles, as the search left them, with spin tested only at a narrow gap. Relaxed HSE06 takes HSE06's."]}, {"hop": "the proton moves to another O", "saddles_on_the_way": 3, "at_the_highest": "H turns on its O", "H_moves_Å": [4.23], "film's_change": {"furthest_move": "In by 1.29 Å", "move_over_0.5_Å": "1 In and 1 Mg", "bonds_broken": "2 In–O and 1 Mg–O", "bonds_made": "2 In–O"}, "saddle": {"its_unstable_mode_moves_most": "H", "hydrogen": [{"nearest_O_Å": 0.971, "next_O_Å": 1.97, "between_those_O_Å": 2.7, "nearest_O's_metals": "In at 2.13 Å (5 O), In at 2.33 Å (6 O), In at 2.33 Å (6 O)", "Bader_charge_e": 0.56}], "atoms_within_3.5_Å_of_the_moving_H_xyz": "H 0.00 0.00 0.00; O -0.55 0.40 -0.69; O 0.40 -1.89 0.39; In -1.57 -1.65 -0.28; In 2.07 0.05 1.11; O -1.91 -0.18 1.64; O 1.09 1.92 1.24; O 2.26 -0.09 -1.13; In 0.74 0.84 -2.31; In -0.97 1.82 1.64; O 1.02 -0.65 2.89; In -2.40 1.59 -1.47; Mg 2.03 -2.42 -0.83; O -1.76 2.93 0.13; O -3.05 -0.59 -1.54", "imaginary_wavenumber_cm⁻¹": 182}, "end": {"hydrogen_is": "a hydroxyl", "hydrogen": [{"nearest_O_Å": 0.985, "next_O_Å": 1.77, "between_those_O_Å": 2.74, "nearest_O's_metals": "In at 2.13 Å (5 O), In at 2.20 Å (6 O), In at 2.41 Å (6 O)", "Bader_charge_e": 0.6}]}, "end_over_the_start_eV": {"r²SCAN": 0.79, "HSE06": 0.88, "DD-PBE0": 0.88, "HISS": 0.95}, "barrier_eV": {"r²SCAN": 1.31, "HSE06": 1.38, "DD-PBE0": 1.37, "HISS": 1.43, "HSE06, relaxed": 1.37}, "barrier's_range_across_methods": {"eV": 0.11, "percent_of_their_mean": 8}, "zero-point_change_eV": -0.04, "rates": {"100 °C": {"prefactor_THz": 50.0, "log10_of_the_rate_per_second": {"r²SCAN": -4.0, "HSE06": -4.9, "DD-PBE0": -4.8, "HISS": -5.6, "HSE06, relaxed": -4.8}, "range_in_decades": 1.5, "H's_rate_over_D's": 1.1}, "250 °C": {"prefactor_THz": 49.0, "log10_of_the_rate_per_second": {"r²SCAN": 1.1, "HSE06": 0.4, "DD-PBE0": 0.5, "HISS": 0.0, "HSE06, relaxed": 0.5}, "range_in_decades": 1.1, "H's_rate_over_D's": 1.0}, "400 °C": {"prefactor_THz": 50.0, "log10_of_the_rate_per_second": {"r²SCAN": 3.9, "HSE06": 3.4, "DD-PBE0": 3.4, "HISS": 3.0, "HSE06, relaxed": 3.4}, "range_in_decades": 0.9, "H's_rate_over_D's": 1.0}}, "notes": ["At the end, relaxing in HSE06 led to another structure, with a move of 0.7 Å, so that has no value."]}, {"hop": "the proton moves to another O", "saddles_on_the_way": 2, "H_moves_Å": [2.49], "film's_change": {"furthest_move": "Mg by 0.69 Å", "move_over_0.5_Å": "1 Mg and 2 O", "bonds_broken": "1 In–O and 1 Mg–O", "bonds_made": "1 In–O"}, "saddle": {"its_unstable_mode_moves_most": "O", "hydrogen": [{"nearest_O_Å": 1.08, "next_O_Å": 1.45, "between_those_O_Å": 2.49, "nearest_O's_metals": "In at 2.30 Å (6 O), In at 2.31 Å (6 O), In at 2.48 Å (6 O), In at 2.62 Å (6 O)", "Bader_charge_e": 0.61}], "moving_O's_metals": "In at 2.03 Å (6 O), In at 2.11 Å (6 O)", "atoms_within_3.5_Å_of_the_moving_O_xyz": "O 0.00 0.00 0.00; H -1.25 -0.72 0.15; In -1.32 1.24 -0.92; In 1.43 -0.36 1.50; O -2.30 -0.97 0.09; O -0.05 -2.13 1.87; O 1.49 -1.99 -1.44; O 1.12 1.88 2.12; O -1.20 -0.21 -2.79; O -1.81 2.31 1.01; O 3.06 0.63 0.29; In -0.41 -2.17 -2.34; Mg 2.78 0.12 -1.67; O -0.40 3.14 -1.21; In 2.22 2.61 0.40; In 1.11 -3.27 0.28", "imaginary_wavenumber_cm⁻¹": 169}, "end": {"hydrogen_is": "a hydroxyl", "hydrogen": [{"nearest_O_Å": 0.999, "next_O_Å": 1.87, "between_those_O_Å": 2.86, "nearest_O's_metals": "In at 2.28 Å (6 O), In at 2.41 Å (6 O), In at 2.52 Å (6 O)", "Bader_charge_e": 0.59}]}, "end_over_the_start_eV": {"r²SCAN": 0.88, "HSE06": 0.96, "DD-PBE0": 0.96, "HISS": 1.05}, "barrier_eV": {"r²SCAN": 1.42, "HSE06": 1.49, "DD-PBE0": 1.5, "HISS": 1.6, "HSE06, relaxed": 1.48}, "barrier's_range_across_methods": {"eV": 0.18, "percent_of_their_mean": 12}, "zero-point_change_eV": -0.12, "rates": {"100 °C": {"prefactor_THz": 1400.0, "log10_of_the_rate_per_second": {"r²SCAN": -4.0, "HSE06": -5.0, "DD-PBE0": -5.0, "HISS": -6.5, "HSE06, relaxed": -4.9}, "range_in_decades": 2.5, "H's_rate_over_D's": 2.0}, "250 °C": {"prefactor_THz": 680.0, "log10_of_the_rate_per_second": {"r²SCAN": 1.2, "HSE06": 0.5, "DD-PBE0": 0.4, "HISS": -0.6, "HSE06, relaxed": 0.5}, "range_in_decades": 1.8, "H's_rate_over_D's": 1.6}, "400 °C": {"prefactor_THz": 470.0, "log10_of_the_rate_per_second": {"r²SCAN": 4.1, "HSE06": 3.5, "DD-PBE0": 3.5, "HISS": 2.7, "HSE06, relaxed": 3.6}, "range_in_decades": 1.4, "H's_rate_over_D's": 1.4}}, "notes": ["At the end, relaxing in HSE06 led to another structure, with a move of 0.7 Å, so that has no value."]}]}, {"charge": "−1", "start": {"hydrogen_is": "H on metal", "hydrogen": [{"nearest_O_Å": 2.322, "its_metals": "In at 1.79 Å (5 O)", "Bader_charge_e": -0.43}]}, "search": "22 relaxations at neighbouring places, 12 NEBs and 14 saddles", "ionising": "It can give electrons to the conduction band, as it becomes a hydroxyl. In r²SCAN the lowest such way found has its top 0.83 eV over the start. That is only an upper bound, and has no rate, since the band lies well over its true edge at this k-point. That way is lower than any hop that was found at this charge, so in r²SCAN it would probably ionise first.", "hops": [{"hop": "H moves among the metals", "saddles_on_the_way": 1, "H_moves_Å": [3.41], "film's_change": {"furthest_move": "O by 1.28 Å", "move_over_0.5_Å": "1 O and 1 In", "bonds_broken": "1 In–O", "bonds_made": "2 In–O"}, "saddle": {"its_unstable_mode_moves_most": "H", "hydrogen": [{"nearest_O_Å": 2.317, "its_metals": "In at 2.15 Å (6 O), In at 2.42 Å (5 O), In at 2.43 Å (5 O)", "Bader_charge_e": -0.47}], "atoms_within_3.5_Å_of_the_moving_H_xyz": "H 0.00 0.00 0.00; In -0.19 1.86 -1.07; O 0.74 1.94 1.03; In 0.84 -2.21 0.53; In -0.71 0.93 2.13; O -1.36 0.42 -2.07; O -0.96 -2.35 -0.34; O 0.02 -1.08 2.36; O 1.86 1.14 -1.62; In 2.58 0.86 0.38; O 2.59 -1.11 1.07; In -1.03 -1.63 -2.37; O -3.17 0.13 0.28; Mg -2.84 -2.02 0.06", "imaginary_wavenumber_cm⁻¹": 468}, "end": {"hydrogen_is": "H on metal", "hydrogen": [{"nearest_O_Å": 2.65, "its_metals": "In at 1.83 Å (5 O), In at 1.88 Å (5 O)", "Bader_charge_e": -0.43}]}, "end_over_the_start_eV": {"r²SCAN": 0.23, "HSE06": 0.26, "DD-PBE0": 0.27, "HISS": 0.29, "HSE06, relaxed": 0.23}, "barrier_eV": {"r²SCAN": 0.95, "HSE06": 0.98, "DD-PBE0": 0.99, "HISS": 1.1, "HSE06, relaxed": 0.99}, "barrier's_range_across_methods": {"eV": 0.14, "percent_of_their_mean": 14}, "zero-point_change_eV": -0.06, "rates": {"100 °C": {"prefactor_THz": 67.0, "log10_of_the_rate_per_second": {"r²SCAN": 1.0, "HSE06": 0.5, "DD-PBE0": 0.5, "HISS": -1.0, "HSE06, relaxed": 0.5}, "range_in_decades": 1.9, "H's_rate_over_D's": 1.9}, "250 °C": {"prefactor_THz": 47.0, "log10_of_the_rate_per_second": {"r²SCAN": 4.5, "HSE06": 4.2, "DD-PBE0": 4.1, "HISS": 3.1, "HSE06, relaxed": 4.2}, "range_in_decades": 1.4, "H's_rate_over_D's": 1.6}, "400 °C": {"prefactor_THz": 39.0, "log10_of_the_rate_per_second": {"r²SCAN": 6.5, "HSE06": 6.2, "DD-PBE0": 6.2, "HISS": 5.4, "HSE06, relaxed": 6.2}, "range_in_decades": 1.1, "H's_rate_over_D's": 1.5}}}, {"hop": "H moves among the metals", "saddles_on_the_way": 1, "H_moves_Å": [4.45], "film's_change": {"furthest_move": "O by 1.44 Å", "move_over_0.5_Å": "3 O", "bonds_broken": "4 In–O", "bonds_made": "2 In–O and 1 Mg–O"}, "saddle": {"its_unstable_mode_moves_most": "H", "hydrogen": [{"nearest_O_Å": 2.181, "its_metals": "In at 1.77 Å (5 O), In at 2.00 Å (6 O)", "Bader_charge_e": -0.42}], "atoms_within_3.5_Å_of_the_moving_H_xyz": "H 0.00 0.00 0.00; In 1.43 -0.74 -0.72; In -1.06 1.49 0.82; O -1.26 -0.41 1.73; O 1.08 2.07 -0.23; O -0.14 -2.54 -0.32; O 0.66 0.14 -2.56; In 0.90 -0.42 2.47; O -1.83 1.81 -1.16; O 2.29 -1.26 1.27; In -2.16 -1.93 0.61; O 0.38 1.60 2.50; In -1.30 0.59 -3.05", "imaginary_wavenumber_cm⁻¹": 151}, "end": {"hydrogen_is": "H on metal", "hydrogen": [{"nearest_O_Å": 2.501, "its_metals": "In at 1.83 Å (5 O), In at 1.89 Å (5 O)", "Bader_charge_e": -0.42}]}, "end_over_the_start_eV": {"r²SCAN": -0.02, "HSE06": -0.12, "DD-PBE0": -0.12, "HISS": -0.25, "HSE06, relaxed": -0.14}, "barrier_eV": {"r²SCAN": 1.07, "HSE06": 1.07, "DD-PBE0": 1.08, "HISS": 1.16, "HSE06, relaxed": 1.07}, "barrier's_range_across_methods": {"eV": 0.1, "percent_of_their_mean": 9}, "zero-point_change_eV": -0.01, "rates": {"100 °C": {"prefactor_THz": 20.0, "log10_of_the_rate_per_second": {"r²SCAN": -1.1, "HSE06": -1.2, "DD-PBE0": -1.3, "HISS": -2.4, "HSE06, relaxed": -1.1}, "range_in_decades": 1.3, "H's_rate_over_D's": 1.0}, "250 °C": {"prefactor_THz": 20.0, "log10_of_the_rate_per_second": {"r²SCAN": 3.0, "HSE06": 3.0, "DD-PBE0": 2.9, "HISS": 2.1, "HSE06, relaxed": 3.0}, "range_in_decades": 0.9, "H's_rate_over_D's": 1.0}, "400 °C": {"prefactor_THz": 21.0, "log10_of_the_rate_per_second": {"r²SCAN": 5.3, "HSE06": 5.3, "DD-PBE0": 5.2, "HISS": 4.6, "HSE06, relaxed": 5.3}, "range_in_decades": 0.7, "H's_rate_over_D's": 1.0}}}]}], "note_on_the_runs": "A run of rough relaxations has up to four, with the time of all and the steps of the longest.", "run_times": ["rough r²SCAN relaxations of a search, in our DFT code, 12 runs (146 atoms): 78 to 1,556 s each on 4 vCPUs (AMD EPYC, Intel Xeon).", "rough r²SCAN bands, with their saddles and descents, in our DFT code, 59 runs (146 atoms): 139 to 7,831 s each on 4 vCPUs (AMD EPYC, Intel Xeon).", "r²SCAN saddle search and single point, in our DFT code, 6 runs (146 atoms): 241 to 434 s each on 8 vCPUs (AMD EPYC, Intel Xeon).", "single points in HSE06, DD-PBE0, HISS, with the search for lower states, in our DFT code, 10 runs (146 atoms): 36 to 70 s each on one H100.", "HSE06 saddle search and single point, in our DFT code, 5 runs (146 atoms): 28 to 37 s each on one H100.", "r²SCAN relaxation and single point, in our DFT code, 5 runs (146 atoms): 193 to 452 s each on 8 vCPUs (AMD EPYC, Intel Xeon).", "HSE06 relaxation and single point, in our DFT code, 5 runs (146 atoms): 21 to 31 s each on one H100.", "the whole cell's rough r²SCAN force constants, by finite differences, in our DFT code, 10 runs (146 atoms): 140 to 169 s each on one H100.", "single points in r²SCAN, HSE06, DD-PBE0, HISS, with the search for lower states, in our DFT code, 5 runs (146 atoms): 36 to 61 s each on one H100."]}